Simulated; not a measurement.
{"material": "amorphous SiO₂/largely crystalline HfO₂ with an oxide layer of P", "family": "dipole layers between amorphous silica and largely crystalline hafnia", "design": {"dopant": "P", "codopant": null, "share": 50}, "added_cations_1e14_per_cm2": {"P": 7.26}, "method": "Learned potentials made this structure. NEP89 quenched the two films, and PET-MAD relaxed them, and then, with every mass set to 25 u, melted the middle of the stack at 5000 K, held it at 3200 K for 4.5 ps, cooled it to 1400 K in 9 ps and then to 100 K, and relaxed it. r²SCAN at 500 eV (PAW, Γ point, dipole correction) then relaxed it for up to 12 steps, towards 0.12 eV/Å. Atoms tagged 0 stayed where the potentials put them, and those tagged 2 moved as one body. The undoped stacks' and crystalline oxides' values were calculated beforehand in the DFT code, with the same PAW files. A threshold shift is the vacuum step of a blank, which is the same stack with a layer of HfO₂, less this stack's. In trials with P alone, no chain of bonds joined the silica to the hafnia in 3 of 16 cells. The shift of such a cell is that of two separate faces with the oxide between them, and not of a bonded gate stack.", "check_against_measurements": "This method missed its check: for six elements, differences between mean shifts were 0.32 V off, where 0.25 was allowed and predicting no change gives 0.44. That supports a large change's direction, and not its size. The other quantities are unchecked. No measured shift was compared for P.", "limits": "There is no silicon channel, gate metal or fixed charge, and the layer was put at the interface by hand. The potentials have no explicit long-range electrostatics. PET-MAD's energies favour large dipoles more than r²SCAN's do, so it probably exaggerates differences between layers. The slab's free faces can set its gap. The melt's height is fixed by an assumed volume for each oxide, which the added thickness mostly repeats.", "note": "This is one small glass. Its step scatters from glass to glass by 0.6 to 1.2 V, depending on the layer, so only the mean of many is a prediction. A state's shares are as the DFT code divides it among the atoms, and another division would give other shares.", "zero_of_the_shifts": "The blank only adds HfO₂ to HfO₂, which should shift nothing, yet its vacuum step lies 0.26 ± 0.05 V from that of the stack with no layer, for an unknown cause. So the zero of these shifts is unsure by about that much, and those from the blank were mostly more negative than the measured ones.", "threshold_shift_of_all_cells_V": {"mean": -0.386, "standard_error": 0.126, "cells": 123, "mean_from_the_stack_with_no_layer": -0.117}, "r2SCAN": {"vacuum_step_hafnia_less_silica_eV": -0.249, "slab_gap_eV": 3.599, "highest_filled_state_shares": {"O": 0.96, "Si": 0.0, "Hf": 0.01, "P": 0.03}, "lowest_empty_state_shares": {"O": 0.39, "Si": 0.0, "Hf": 0.61, "P": 0.01}, "threshold_shift_V": -0.719, "largest_force_left_eV_per_angstrom": 0.116, "dopants": {"P": {"effective_coordination_number": 3.84, "oxygen_bond_angstrom": 1.533, "share_of_its_oxygens_on_Si": 0.07, "share_of_its_oxygens_on_Hf": 0.71}}, "Si_O_Si_bridges": 47, "oxygens_on_one_Si": 2, "O_O_bonds": 0}, "structure_from_the_learned_potentials": {"cell_angstrom": [10.5, 10.5, 31.0], "elements": "O O O Si O O Si O O Si Si Si O O Si Si O Si O Si O Si Si Si O O Si O Si O O O Si Si O O Si O O Si O O Si O O O O O O O O O O Si O Si Si O O Si O O O O O O O O Si O O O O Hf Hf O O O O O O O O Hf Hf O O Hf O O O Hf O O O O Hf Hf O O O O Hf O Hf O O O Hf O Hf Hf O O O O O Hf Hf Hf O O O Hf Hf O O Hf O Hf O O O Hf O Hf O O O O Hf O Hf O O O O O O O O O O O P P O O O O O O P P O O O P P P P O", "tags": "0110111100111100010000100000110111010111101111010000110011100111100010102121122122212112121111111122221112222122121112211221221112222211211222111111111111111111111111111111", "positions_angstrom": [[9.99, 1.163, 5.632], [6.834, 1.216, 11.014], [4.422, 9.036, 13.281], [6.334, 0.602, 7.422], [10.256, 8.257, 9.571], [7.683, 5.388, 12.649], [8.202, 3.956, 12.122], [0.492, 9.407, 11.676], [8.33, 4.993, 8.125], [7.31, 4.896, 9.389], [0.101, 1.553, 9.434], [4.283, 8.501, 10.121], [8.316, 9.494, 10.908], [0.491, 2.665, 10.473], [10.016, 8.405, 8.013], [2.273, 7.023, 7.242], [2.165, 5.665, 6.344], [7.726, 6.724, 11.751], [5.89, 4.426, 8.709], [10.462, 2.546, 6.422], [2.137, 4.033, 8.414], [7.879, 7.685, 6.199], [3.607, 3.858, 11.792], [8.198, 4.75, 6.508], [9.816, 9.944, 7.512], [5.176, 10.099, 6.87], [4.969, 8.501, 7.092], [7.59, 0.715, 6.404], [6.048, 2.029, 12.123], [7.234, 6.31, 10.229], [8.616, 7.689, 7.637], [4.83, 2.877, 11.445], [0.674, 3.846, 11.497], [9.704, 8.652, 11.029], [2.608, 6.528, 8.768], [7.886, 3.85, 10.507], [9.007, 10.452, 6.187], [2.103, 3.463, 12.2], [3.536, 4.853, 10.537], [7.794, 0.315, 10.138], [2.76, 0.214, 11.942], [3.49, 7.952, 6.648], [5.15, 7.721, 12.709], [9.227, 7.316, 11.781], [9.129, 1.101, 9.816], [5.2, 0.965, 13.012], [8.546, 9.016, 5.436], [9.81, 3.896, 12.374], [6.987, 0.029, 8.787], [0.841, 7.789, 7.292], [8.214, 6.169, 5.665], [1.482, 3.083, 6.061], [4.488, 7.323, 11.27], [4.303, 10.327, 12.294], [6.249, 7.796, 6.354], [5.566, 3.624, 7.31], [2.272, 5.17, 9.572], [6.73, 7.778, 12.478], [1.23, 0.405, 9.632], [2.477, 4.132, 6.829], [10.492, 2.224, 8.004], [7.205, 2.894, 12.869], [4.948, 9.812, 10.863], [2.693, 8.857, 10.081], [0.094, 6.778, 14.508], [5.664, 2.043, 7.622], [4.088, 3.887, 6.682], [4.992, 8.235, 8.681], [1.784, 9.98, 10.843], [6.736, 4.058, 6.261], [0.976, 5.182, 10.571], [9.41, 3.754, 6.078], [3.572, 0.428, 23.551], [3.011, 0.543, 20.654], [2.16, 5.684, 24.036], [4.135, 4.893, 15.614], [2.705, 9.092, 21.709], [8.78, 2.186, 25.515], [8.782, 9.182, 25.516], [4.857, 1.381, 20.879], [1.044, 0.435, 23.75], [6.296, 3.936, 23.751], [0.723, 9.186, 25.562], [1.316, 1.104, 17.924], [10.076, 0.434, 25.143], [1.115, 4.646, 19.314], [9.141, 4.74, 19.931], [2.161, 9.184, 24.036], [1.008, 0.414, 19.89], [8.781, 5.686, 25.518], [10.264, 6.319, 17.833], [10.495, 0.771, 21.685], [0.623, 7.711, 19.744], [1.32, 3.257, 14.793], [7.848, 4.952, 17.697], [1.146, 3.082, 17.402], [8.132, 3.896, 21.299], [10.378, 7.456, 21.603], [8.824, 7.429, 23.558], [3.53, 9.182, 25.509], [8.824, 0.43, 23.559], [0.722, 2.185, 25.563], [9.839, 4.338, 18.106], [6.41, 3.676, 20.268], [9.56, 8.12, 18.457], [6.296, 0.437, 23.75], [3.571, 3.932, 23.552], [1.043, 3.934, 23.748], [4.824, 7.434, 25.137], [10.075, 2.781, 21.418], [7.412, 9.186, 24.043], [2.159, 2.186, 24.035], [7.089, 9.243, 21.869], [5.97, 2.185, 25.564], [9.658, 3.614, 16.152], [8.82, 0.416, 20.483], [8.709, 7.737, 20.328], [4.823, 0.434, 25.136], [10.076, 3.934, 25.142], [1.813, 6.411, 18.551], [3.302, 3.906, 20.675], [1.046, 7.434, 23.749], [6.297, 7.436, 23.752], [1.345, 3.946, 21.162], [4.824, 3.934, 25.136], [5.971, 5.684, 25.564], [3.076, 1.633, 18.947], [4.676, 3.081, 19.637], [3.981, 9.419, 19.758], [7.411, 2.186, 24.042], [3.529, 2.183, 25.506], [3.531, 5.686, 25.507], [0.724, 5.683, 25.562], [10.076, 7.434, 25.142], [0.064, 9.288, 22.073], [6.848, 7.346, 21.1], [3.573, 7.43, 23.551], [1.897, 1.867, 21.87], [7.487, 5.713, 21.97], [8.821, 3.933, 23.559], [7.411, 5.685, 24.044], [5.97, 9.187, 25.564], [6.683, 0.56, 21.144], [1.046, 5.749, 21.945], [4.933, 7.782, 21.347], [2.577, 10.393, 16.779], [7.801, 7.483, 17.519], [0.579, 9.131, 17.338], [2.517, 6.185, 14.075], [2.818, 8.048, 17.672], [7.48, 2.069, 22.007], [0.292, 1.288, 16.122], [9.352, 2.005, 18.561], [5.792, 6.041, 16.938], [0.465, 2.822, 15.903], [3.629, 8.263, 20.731], [4.951, 6.659, 13.986], [6.442, 6.444, 19.3], [1.957, 8.314, 15.346], [4.17, 4.506, 13.21], [2.988, 7.032, 20.15], [6.989, 0.989, 19.118], [2.025, 8.981, 16.8], [7.076, 6.214, 17.924], [3.63, 5.417, 18.093], [5.14, 3.604, 17.558], [8.84, 10.06, 18.152], [4.665, 4.958, 17.132], [1.385, 6.784, 15.161], [3.912, 5.571, 14.25], [8.524, 0.796, 18.97], [1.759, 6.03, 16.403]]}, "structure_after_r2SCAN": {"cell_angstrom": [10.5, 10.5, 31.0], "elements": "O O O Si O O Si O O Si Si Si O O Si Si O Si O Si O Si Si Si O O Si O Si O O O Si Si O O Si O O Si O O Si O O O O O O O O O O Si O Si Si O O Si O O O O O O O O Si O O O O Hf Hf O O O O O O O O Hf Hf O O Hf O O O Hf O O O O Hf Hf O O O O Hf O Hf O O O Hf O Hf Hf O O O O O Hf Hf Hf O O O Hf Hf O O Hf O Hf O O O Hf O Hf O O O O Hf O Hf O O O O O O O O O O O P P O O O O O O P P O O O P P P P O", "tags": "0110111100111100010000100000110111010111101111010000110011100111100010102121122122212112121111111122221112222122121112211221221112222211211222111111111111111111111111111111", "positions_angstrom": [[9.99, 1.163, 5.632], [6.782, 1.249, 10.988], [4.411, 9.076, 13.253], [6.334, 0.602, 7.422], [10.239, 8.255, 9.569], [7.681, 5.392, 12.634], [8.199, 3.957, 12.118], [0.501, 9.389, 11.672], [8.33, 4.993, 8.125], [7.31, 4.896, 9.389], [0.094, 1.554, 9.439], [4.282, 8.505, 10.12], [8.336, 9.546, 10.901], [0.595, 2.616, 10.485], [10.016, 8.405, 8.013], [2.273, 7.023, 7.242], [2.165, 5.665, 6.344], [7.718, 6.73, 11.741], [5.89, 4.426, 8.709], [10.462, 2.546, 6.422], [2.137, 4.033, 8.414], [7.879, 7.685, 6.199], [3.596, 3.934, 11.841], [8.198, 4.75, 6.508], [9.816, 9.944, 7.512], [5.176, 10.099, 6.87], [4.969, 8.501, 7.092], [7.59, 0.715, 6.404], [6.042, 2.062, 12.133], [7.227, 6.313, 10.219], [8.616, 7.689, 7.637], [4.849, 2.986, 11.52], [0.685, 3.826, 11.496], [9.697, 8.663, 11.031], [2.608, 6.528, 8.768], [7.872, 3.852, 10.504], [9.007, 10.452, 6.187], [2.104, 3.493, 12.229], [3.519, 4.886, 10.551], [7.783, 0.359, 10.14], [2.748, 0.246, 11.885], [3.49, 7.952, 6.648], [5.159, 7.764, 12.704], [9.215, 7.323, 11.761], [9.096, 1.194, 9.829], [5.172, 0.993, 12.987], [8.546, 9.016, 5.436], [9.803, 3.862, 12.331], [6.987, 0.029, 8.787], [0.841, 7.789, 7.292], [8.214, 6.169, 5.665], [1.482, 3.083, 6.061], [4.487, 7.338, 11.273], [4.283, 10.359, 12.262], [6.249, 7.796, 6.354], [5.566, 3.624, 7.31], [2.262, 5.17, 9.574], [6.735, 7.806, 12.451], [1.171, 0.352, 9.594], [2.477, 4.132, 6.829], [10.492, 2.224, 8.004], [7.228, 2.882, 12.875], [4.94, 9.828, 10.842], [2.692, 8.855, 10.064], [0.04, 6.894, 14.434], [5.664, 2.043, 7.622], [4.088, 3.887, 6.682], [4.992, 8.235, 8.681], [1.769, 9.97, 10.819], [6.736, 4.058, 6.261], [0.949, 5.156, 10.547], [9.41, 3.754, 6.078], [3.482, 0.697, 23.558], [2.856, 0.807, 20.596], [2.069, 5.954, 24.043], [4.036, 5.078, 15.648], [2.588, 9.357, 21.705], [8.69, 2.456, 25.522], [8.692, 9.451, 25.524], [4.727, 1.6, 20.816], [0.954, 0.705, 23.758], [6.205, 4.206, 23.758], [0.632, 9.455, 25.57], [1.153, 1.356, 17.896], [9.986, 0.704, 25.15], [0.949, 4.877, 19.327], [8.956, 4.958, 19.888], [2.07, 9.454, 24.043], [0.855, 0.683, 19.869], [8.691, 5.956, 25.525], [10.155, 6.578, 17.82], [10.358, 1.043, 21.712], [0.503, 7.94, 19.756], [1.157, 3.564, 14.765], [7.705, 5.229, 17.671], [1.004, 3.347, 17.36], [7.985, 4.162, 21.302], [10.276, 7.723, 21.632], [8.733, 7.699, 23.565], [3.44, 9.452, 25.516], [8.734, 0.7, 23.567], [0.631, 2.455, 25.571], [9.691, 4.6, 18.078], [6.246, 3.949, 20.304], [9.437, 8.358, 18.49], [6.206, 0.707, 23.757], [3.48, 4.201, 23.56], [0.952, 4.204, 23.755], [4.733, 7.704, 25.145], [9.943, 3.05, 21.426], [7.322, 9.455, 24.05], [2.068, 2.455, 24.042], [6.997, 9.519, 21.88], [5.879, 2.454, 25.571], [9.492, 3.85, 16.129], [8.691, 0.681, 20.497], [8.592, 7.987, 20.357], [4.733, 0.703, 25.143], [9.986, 4.204, 25.149], [1.696, 6.622, 18.577], [3.159, 4.121, 20.673], [0.955, 7.704, 23.757], [6.206, 7.706, 23.76], [1.216, 4.186, 21.176], [4.733, 4.204, 25.144], [5.88, 5.954, 25.572], [2.911, 1.899, 18.889], [4.549, 3.332, 19.63], [3.736, 9.668, 19.667], [7.32, 2.455, 24.05], [3.438, 2.452, 25.513], [3.44, 5.956, 25.514], [0.633, 5.953, 25.569], [9.985, 7.703, 25.149], [-0.043, 9.562, 22.066], [6.737, 7.621, 21.128], [3.482, 7.7, 23.558], [1.768, 2.1, 21.864], [7.377, 5.982, 21.981], [8.73, 4.203, 23.567], [7.321, 5.955, 24.052], [5.88, 9.456, 25.571], [6.564, 0.828, 21.157], [0.916, 5.999, 21.943], [4.829, 8.148, 21.283], [2.425, 10.613, 16.735], [7.668, 7.749, 17.539], [0.423, 9.41, 17.356], [2.507, 6.433, 14.092], [2.635, 8.263, 17.659], [7.346, 2.335, 22.015], [0.167, 1.555, 16.062], [9.291, 2.207, 18.547], [5.629, 6.319, 16.979], [0.319, 3.094, 15.876], [3.483, 8.54, 20.696], [4.974, 6.74, 14.004], [6.328, 6.705, 19.33], [1.762, 8.518, 15.356], [4.088, 4.641, 13.251], [2.876, 7.265, 20.168], [6.886, 1.296, 19.122], [1.854, 9.214, 16.796], [6.936, 6.485, 17.942], [3.504, 5.581, 18.129], [5.092, 3.836, 17.563], [8.676, 10.283, 18.186], [4.563, 5.177, 17.166], [1.292, 6.956, 15.154], [3.852, 5.732, 14.271], [8.408, 1.042, 18.98], [1.655, 6.212, 16.401]]}, "run_times": ["melt and quench of 2 cells with the learned potential PET-MAD, 64 runs (172 atoms): 2,562 to 6,478 s each on 4 vCPUs (AMD EPYC, Intel Xeon).", "r²SCAN relaxation, 127 runs (172 atoms): 106 to 929 s each on 16 vCPUs (AMD EPYC, Intel Xeon).", "HSE06 single point, 4 runs (172 atoms): 365 to 768 s each on 16 vCPUs (AMD EPYC, Intel Xeon)."]}